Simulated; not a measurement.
{"formula": "CsCuPSe3", "space_group": "P2_1/c", "property": "band gap", "method": {"name": "HSE06, without phonons or spin–orbit coupling, but for the values that name the coupling", "program": "dft", "known_error": "In our tests on 80 compounds of Cu or Ag, HSE06 missed the measured gap by 0.35 eV on average, and was usually too narrow."}, "notes": ["HSE06's band edges were sought on its k-mesh, at points where the ground state's bands lie at or near their edges, and where its own levels pointed to a narrower gap. So a place that symmetry doesn't fix is usually taken from those bands, and is only rough.", "Coordinates of k are in the reciprocal axes of the conventional cell."], "values": {"band_gap_eV": 2.32, "gap_type": "indirect", "valence_top_at": "Γ", "conduction_bottom_at": "near k = (0.3, 0, 0.3)", "least_direct_gap_eV": 2.48, "least_direct_gap_at": "Γ", "band_gap_with_spin_orbit_eV": 2.32}, "measured": ["Measured: band gap 2.44 eV (powder, 295 K, diffuse reflectance)."], "structure": {"cell": {"a": 9.89, "b": 13.044, "c": 10.588, "beta": 102.39}, "sites": [["Cs", "4e", 0.1152, 0.1782, 0.1208], ["Cs", "4e", 0.3679, 0.6558, 0.8413], ["Cu", "4e", 0.0447, 0.0496, 0.4052], ["Cu", "4e", 0.4759, 0.5982, 0.4647], ["P", "4e", 0.2173, 0.0381, 0.8335], ["P", "4e", 0.2855, 0.5416, 0.1661], ["Se", "4e", 0.0012, 0.0807, 0.7561], ["Se", "4e", 0.1387, 0.6687, 0.1118], ["Se", "4e", 0.2457, 0.5761, 0.4891], ["Se", "4e", 0.2762, 0.076, 0.5151], ["Se", "4e", 0.348, 0.1757, 0.8783], ["Se", "4e", 0.498, 0.5921, 0.2451]], "relaxed_in": "r²SCAN+rVV10", "starting_structure": "a calculated one from the Materials Project"}, "ground_state": {"method": "r²SCAN+rVV10", "program": "dft", "energy_above_hull_meV_per_atom": 0, "band_gap_eV": 1.55, "magnetic_order": "none"}, "notes_on_the_results": {"notes": ["At their nearest, the two edges' k-points lie 0.29 Å⁻¹ apart.", "Spin–orbit coupling doesn't change the gap in r²SCAN on this structure, and so is taken not to change HSE06's."]}, "run_times": {"this_property": ["HSE06 single point with band energies (48 atoms, 4 k-points, bands at 7 k-points): 3.4 min on 32 vCPUs (Intel Xeon).", "r²SCAN single point, 2 runs (48 atoms): 19 s (8 k-points) and 79 s (36 k-points) on 16 vCPUs (Intel Xeon).", "r²SCAN single point with band energies, 2 runs (48 atoms, 8 k-points): 52 s (bands at 24 k-points) and 58 s (bands at 29 k-points) on 16 vCPUs (Intel Xeon).", "r²SCAN+SOC single point with band energies (48 atoms, 8 k-points, with a search for the band edges over many further k-points): 3.2 min on 16 vCPUs (Intel Xeon).", "Together these used 3.6 vCPU-hours.", "Of these, the runs added for a study of the band edges with spin–orbit coupling (methods run: r²SCAN, r²SCAN+SOC) used 1.8 vCPU-hours.", "A calculation may also rest on runs that weren't added for it."]}}